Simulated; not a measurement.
{"formula": "FeZr6Cl15", "space_group": "Im-3m", "property": "band gap", "method": {"name": "HSE06, without phonons or spin–orbit coupling", "program": "dft", "known_error": "We have no test on such magnets, and in our tests on 44 magnetic insulators of 3d metals HSE06 missed the measured gap by 0.7 eV on average."}, "notes": ["The least direct gap is taken within one spin.", "If this gap lies between the filled and the empty d levels of Fe, HSE06 may overstate it, since in pyrite it sets such levels over 1 eV farther apart than GW does (Zhang and Jiang, 2021, Front. Chem. 9, 747972).", "HSE06's band edges were sought on its k-mesh, at points where the ground state's bands lie at or near their edges, and where its own levels pointed to a narrower gap. So a place that symmetry doesn't fix is usually taken from those bands, and is only rough.", "HSE06 can hold up moments and open a false gap in a compound that is really a metal, as many with one d electron or a mixed valence are.", "Coordinates of k are in the reciprocal axes of the conventional cell.", "The remaining notes are on the crystal's structure and ground state.", "r²SCAN+rVV10 can choose the wrong magnetic order, or give one to a crystal that really has none.", "r²SCAN puts the magnetic metals Cr, Fe and Co too low in energy beside many of their compounds, so this crystal's energy above the hull may be too high."], "caution": "Some of these results are doubtful; see the notes after them.", "structure": {"cell": {"a": 10.178}, "sites": [["Fe", "2a", 0, 0, 0], ["Zr", "12e", 0.24, 0, 0], ["Cl", "6b", 0, 0.5, 0.5], ["Cl", "24h", 0, 0.2497, 0.2497]], "relaxed_in": "r²SCAN+rVV10", "starting_structure": "a calculated one from the Materials Project"}, "values": {"band_gap_eV": 0.55, "gap_type": "indirect", "valence_top_at": "Γ", "conduction_bottom_at": "P", "least_direct_gap_eV": 0.85, "least_direct_gap_at": "near k = (0.49, 0, 0)", "sizes_of_the_largest_moments_within_atomic_spheres_μB": {"Fe": 0.75, "Zr": 0.13}}, "ground_state": {"method": "r²SCAN+rVV10", "program": "dft", "energy_above_hull_meV_per_atom": 16, "band_gap_eV": 0.05, "magnetic_order": "ferromagnetic", "kind_of_order_is_decided_in_this_method": false}, "notes_on_the_results": {"notes": ["Both edges belong to the minority spin.", "HSE06's state is the lower of two that were found with the d or f orbitals filled differently, by 7 meV per atom.", "The remaining notes are on the crystal's structure and ground state.", "The magnetic order is undecided, since the lowest states are too close to rank with confidence.", "A distortion to a lower symmetry strains the crystal by up to 1.5% and shifts atoms by up to 0.04 Å, which is averaged out in the structure that is given."]}, "run_times": {"this_property": ["HSE06 single point with band energies (22 atoms, 16 k-points, bands at 3 k-points, spin-polarised): 4.6 min on 16 vCPUs (AMD EPYC).", "HSE06 single point with band energies, 3 runs (22 atoms, 16 k-points, spin-polarised): from 2.7 min (bands at 3 k-points) to 7.9 min (bands at 17 k-points) on 32 vCPUs (AMD EPYC), summing to 18 min.", "PBEsol+U single point, 4 runs (22 atoms, 4 k-points, spin-polarised): 15 to 19 s each on 4 vCPUs (AMD EPYC), summing to 70 s.", "PBEsol+U search for the lowest filling of the orbitals (22 atoms, 4 k-points, spin-polarised, light settings): 2.7 min on 4 vCPUs (AMD EPYC).", "Together these used 11 vCPU-hours."]}}